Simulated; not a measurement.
{"formula": "C10H8N6Se2Zn", "space_group": "Cmce", "property": "point defect", "of": {"defect": "H vacancy", "site": ["H", "16g", 0.1129, 0.1814, 0.0553]}, "method": {"name": "r²SCAN+rVV10 supercell at one k-point, searched from several starting structures in PBEsol, corrected for its size, and set against HSE06's band edges", "program": "VASP 6.6.1, with our DFT code for the band edges and the permittivity, and pydefect 0.10.1 for the correction", "known_error": "This sort of defect wasn't checked systematically, but donors' levels deeper than 0.1 eV were 0.4 eV from measured ones on average, and anion vacancies' 0.6 eV, and localised holes were up to 0.8 eV too deep; formation energies were 0.5 eV off for Schottky and Frenkel pairs, nearly all in halides, and a like calculation of neutral oxygen vacancies was 0.8 eV off."}, "notes": ["The remaining notes are on the crystal's structure and ground state.", "The gap in r²SCAN+rVV10 is typically 20 to 30% too narrow, by our tests."], "caution": "Some of these results are doubtful; see the notes after them.", "structure": {"cell": {"a": 9.405, "b": 15.651, "c": 8.78}, "sites": [["Zn", "4a", 0, 0, 0], ["C", "8e", 0.25, 0.0254, 0.25], ["C", "8e", 0.25, 0.1962, 0.25], ["C", "8f", 0, 0.1194, 0.7293], ["C", "16g", 0.1728, 0.15, 0.1445], ["N", "8f", 0, 0.1021, 0.86], ["N", "16g", 0.1672, 0.0645, 0.1482], ["H", "8e", 0.25, 0.2654, 0.25], ["H", "8e", 0.25, 0.4563, 0.25], ["H", "16g", 0.1129, 0.1814, 0.0553], ["Se", "8f", 0, 0.1435, 0.5339]], "relaxed_in": "r²SCAN+rVV10", "starting_structure": "a measured one from the Crystallography Open Database"}, "values": {"host_band_gap_eV": 3.03, "stable_charges": [1, 0, -1], "transition_levels": [{"charges": "+1/0", "above_valence_band_eV": null, "below_conduction_band_eV": null}, {"charges": "0/-1", "above_valence_band_eV": 1.81, "below_conduction_band_eV": 1.22, "kind": "hole localised at the defect"}], "formation_energy_with_fermi_level_at_valence_band_top_eV": {"+1": 0.31, "0": 1.16, "-1": 2.97}, "formation_energy_with_fermi_level_in_mid_gap_eV": 1.16, "growth_for_these_energies": {"chemical_potentials_from_elements_at_0_K_eV": {"H": -0.44}, "in_equilibrium_with": ["the phases into which the crystal would decompose, in its place", "elemental C", "solid NH₃ from the Materials Project", "solid C₃H₆N₆"]}, "unpaired_electrons": {"+1": 0, "0": 1, "-1": 0}}, "ground_state": {"method": "r²SCAN+rVV10", "program": "our DFT code", "energy_above_hull_meV_per_atom": 270, "magnetic_order": "none"}, "notes_on_the_results": {"notes": ["Charges from +3 to −1 were calculated, in a supercell of 108 atoms whose images lie 9.4 Å apart. There, at one mean-value k-point, away from Γ, VASP relaxed ten defect structures with PBEsol, and then, with r²SCAN+rVV10, the best at each charge that the defect held. A relaxation stops, often at its first step in the second functional, once it is predicted to gain under 4 meV more in the first or 8 meV in the second, and that gain is counted. One that runs out of steps may have up to 50 meV left. The size correction (after Kumagai and Oba) uses a static permittivity of 3.9 to 5.6 by axis. Of two sites it is on the one that is lowest at a charge of +1, by 0.10 eV in PBEsol. Its other charges were started only there, and on another site its levels may differ.", "Aligned by the mean electrostatic potential, HSE06's valence-band top lies 0.35 eV below r²SCAN+rVV10's, and its conduction-band bottom 0.45 eV above r²SCAN+rVV10's, whose gap is 2.23 eV with the supercell's settings. Unless it is said below, a deep level stays put while those edges move, so its depth changes by that edge's shift.", "The level (+1/0) isn't settled, since if the localised hole comes out too deep, it comes out too near the valence band. The crossing (+1/−1) doesn't depend on that, and lies 1.33 eV above the valence-band top. At the level (0/−1) the hole is localised on and around one C (one with 2 C and 1 H neighbours). Its energy is taken from the orbital that it empties, in the distorted cell with that orbital filled, since r²SCAN would spread it out, and moves with the valence-band top from r²SCAN to HSE06. In our tests holes that spread this far over their neighbours came out 0.2 to 0.3 eV too deep in a cell of the usual size.", "At a charge of +1, one Se atom nearby moves 1.6 Å towards the site, and then has 2 C at 1.82 to 1.97 Å. At a charge of −1, one H atom nearby moves 1.3 Å, and then has 1 C at 1.08 Å, while 4 other H atoms move 0.7 to 1.0 Å, and two C have formed a bond of 1.54 Å. At a charge of 0 the defect has the localised hole. 28% of its orbital is on one C, with 39% in all on two N, 13% in all on two more C and 6% on one H nearby. The first C's bond to H, of 1.08 Å, hardly changes, and its 2 bonds to C, of 1.34 to 1.50 Å, change by between −0.02 and +0.04 Å.", "By these energies the crystal can't form from H₂ and N₂ at 1000 K and 1 bar (−0.71 eV for H and −1.03 eV for N), so, of the growths that its competing phases allow, the one that needs the least of those gases is taken, whether or not it is the best. These energies put the crystal 270 meV per atom above its competing phases of other formulas, so it is taken as level with them, which narrows the chemical potentials' range or fixes them.", "The following capture's numbers are only for information, and aren't settled, since the carrier is loosely trapped, and in GaN such a one's emission came out 0.8 eV too low. At a charge of 0 the defect can capture an electron from the conduction-band bottom, which frees 1.22 eV. The atoms then move, by 6.7 amu^½ Å in mass-weighted distance, and give 0.65 eV to phonons, so the emission peaks at 0.58 eV. Of that relaxation, 0.26 eV is the correction for the cell's size, mostly for the ions' polarisation beyond it. The motion and its forces are only those within the cell. By the forces that set off that motion, the phonons' mean energy is 101 meV, and so the Huang–Rhys factor is 6.4. That makes the band 0.60 eV wide at half its height in the cold, and 0.61 eV at 300 K. The two states' parabolas cross 0.13 eV up, which is the classical barrier to capture without light. Any error in HSE06's gap passes into these energies.", "It didn't settle on every site, so a lower one may have been missed.", "By this method a hole also traps itself in the perfect crystal, by 0.58 eV, so no more than the rest of its depth binds it to the defect.", "These numbers aren't settled, and are only for information. Counted from the valence-band top, the runs put the level (+1/0) at 0.85 eV.", "With the Fermi level less than 0.06 eV below the conduction-band bottom its energy is below zero, so it would form until it had pushed the Fermi level back. No growth is in equilibrium with so unstable a crystal. Its own atoms' chemical potentials are on average 0.27 eV higher than those that are used, and one element's may be many times that, which would shift the formation energies, but not the levels.", "Only the nearest neighbours are listed, so longer bonds may be left out. HSE06 often makes so wide a gap too narrow, by a few tenths of an eV or, in the widest, by over 2 eV, so levels may lie further from one edge or both than is given, and one just inside the true gap may be missed. The edges' error also passes into the formation energies of charged states, and of those with a shallow or localised carrier.", "The remaining notes are on the crystal's structure and ground state.", "Its volume ends 6% smaller and its cell's b ends 6% shorter than in the measured structure from which it began. The calculation leaves out thermal and zero-point expansion."]}, "run_times": {"this_property": ["Our DFT code, r²SCAN single point (54 atoms, 16 k-points): 18 s on 4 vCPUs (AMD EPYC).", "Our DFT code, r²SCAN single point (54 atoms, 72 k-points): 13 s on 16 vCPUs (AMD EPYC).", "Our DFT code, r²SCAN single point with band energies, 3 runs (54 atoms): from 12 s (36 k-points, bands at 4 k-points) to 19 s (16 k-points, bands at 59 k-points) on 16 vCPUs (AMD EPYC), summing to 48 s.", "Our DFT code, HSE06 single point with band energies (54 atoms, 3×3×3 k-mesh, bands at 4 k-points): 4.2 min on 32 vCPUs (AMD EPYC).", "Our DFT code, r²SCAN DFPT Γ-point phonons, permittivity and Born charges with their ground state (54 atoms, 3×3×3 k-mesh, further k-points of its own for the field's response): 2.5 min on 16 vCPUs (AMD EPYC).", "pydefect, finite-size charge corrections, 29 runs: 2 to 11 s each on 4 vCPUs, summing to 3.2 min.", "Its runs, timed or not, include those on the perfect crystal, and any on an element, but not those behind its hull of competing phases."]}}